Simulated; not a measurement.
{"formula": "AgGaO2", "space_group": "R-3m", "property": "point defect", "of": {"defect": "Ag on Ga's site"}, "method": {"name": "DD-RSH-CAM supercell at one k-point, with the atoms relaxed from where r²SCAN left them after a search in PBEsol, and corrected for its size, with r²SCAN's changes of energy in a larger supercell of 140 atoms", "program": "VASP 6.6.1, with our DFT code for the band gap and the permittivities, and pydefect 0.10.1 for the correction", "known_error": "This sort of defect wasn't checked systematically, but donors' levels deeper than 0.1 eV were 0.4 eV from measured ones on average, and anion vacancies' 0.2 eV; those tests had no larger supercell and no relaxation in the hybrid."}, "notes": ["Charges from +2 to −4 were calculated, in a supercell of 72 atoms whose images lie 9.7 Å apart. There, at one mean-value k-point, away from Γ, VASP relaxed 28 defect structures with PBEsol, and then, with r²SCAN, the best at each charge that the defect held. A relaxation stops, often at its first step in the second functional, once it is predicted to gain under 4 meV more in the first or 8 meV in the second, and that gain is counted. One that runs out of steps may have up to 50 meV left. The size correction (after Kumagai and Oba) uses a static permittivity of 8.3 to 11.8 by axis.", "Where Ag has a partly filled d or f shell, its levels are less sure, since its starting structures and spins come from semilocal functionals, and a hybrid too can misplace such a shell.", "Each charge's spin was chosen at a k-point that splits degenerate levels, and in PBEsol unless another came close there, so a higher one may be the true one. Only the nearest neighbours are listed, so longer bonds may be left out.", "In our tests on nine oxides of Zn, Cd or main-group metals, DD-RSH-CAM's gap was always wider than the measured one, by 0.7 eV on average. So this gap may be too wide, and levels may lie nearer one edge or both than is given.", "The remaining notes are on the crystal's structure and ground state.", "r²SCAN puts Cu's and Ag's filled d levels too high, so such a compound's gap is typically 0.8 to 1.5 eV too narrow, and can close."], "values": {"host_band_gap_eV": 2.64, "stable_charges": [1, 0, -1], "transition_levels": [{"charges": "+1/0", "above_valence_band_eV": 0.3, "below_conduction_band_eV": 2.33}, {"charges": "0/-1", "above_valence_band_eV": 1.72, "below_conduction_band_eV": 0.91}], "capture_of_a_carrier": {"charge_before": -1, "captures": "hole", "zero_phonon_line_eV": 1.72, "relaxation_energy_eV": 0.72, "mean_phonon_energy_meV": 47, "huang_rhys_factor": 15.4, "classical_barrier_to_nonradiative_capture_eV": 0.35, "emission_peak_if_radiative_eV": 1.0, "emission_width_at_300_K_eV": 0.51}}, "structure": {"cell": {"a": 2.984, "c": 18.626}, "sites": [["Ag", "3a", 0, 0, 0], ["Ga", "3b", 0, 0, 0.5], ["O", "6c", 0, 0, 0.1128]], "relaxed_in": "r²SCAN", "starting_structure": "a calculated one from the Open Quantum Materials Database"}, "ground_state": {"method": "r²SCAN", "program": "our DFT code", "energy_above_hull_meV_per_atom": 0, "magnetic_order": "none"}, "notes_on_the_results": {"notes": ["VASP then relaxed the perfect cell and five of the defect's structures in DD-RSH-CAM, on the same lattice. The perfect cell's atoms moved by up to 0.01 Å, which gained 0.06 eV, and the defect's structures were given the same moves beforehand. The valence-band top is the perfect cell's highest level, moved by r²SCAN's step from its k-point to the true top. The gap of 2.64 eV is DD-RSH-CAM's by our DFT code on r²SCAN's structure, plus the 0.01 eV by which relaxing widened it at the cell's k-point. DD-RSH-CAM's share of exact exchange falls from 100% at short range to 18% at long range, which is the inverse of the crystal's electronic permittivity, and is half way between at 0.3 Å.", "With r²SCAN, VASP also relaxed the states that are stable or nearly so in a larger supercell, of 140 atoms whose images lie 12.9 Å apart, and corrected them likewise. That changed their energies by −0.08 eV at +2, −0.02 eV at +1, −0.01 eV at 0, 0.00 eV at −1 and −0.01 eV at −2. DD-RSH-CAM wasn't run in that cell, and its energies at those charges are given the same changes.", "As the Fermi level rises through the gap, the defect's charge goes from +1 to 0, then −1. (+1/0) lies 0.30 eV above the valence-band top and 2.33 eV below the conduction-band bottom. (0/−1) lies 1.72 eV above the valence-band top and 0.91 eV below the conduction-band bottom.", "Counting from the valence-band top, the study from r²SCAN's energies, in HSE06's gap of 2.0 eV, has (+2/+1) at 0.18 eV; (+1/0) at 0.47 eV; (0/−1) at 1.53 eV. That puts (+2/+1) 1.84 eV, (+1/0) 1.55 eV and (0/−1) 0.49 eV below HSE06's conduction-band bottom.", "At a charge of −1, with one unpaired electron and 49% of the atoms' spin on one Ag, it has 6 O at 2.13 to 2.34 Å, where Ga had 6 O at 1.99 Å. At a charge of 0, with two unpaired electrons and 35% of the atoms' spin on one Ag, it has 6 O at 2.12 Å, where Ga had 6 O at 1.99 Å. At a charge of +1, with one unpaired electron and 87% of the atoms' spin on one Ag and four O, it has 6 O at 1.97 to 2.12 Å, where Ga had 6 O at 1.99 Å.", "At a charge of −2 it can rearrange, but the best such structure that was found misses being stable by 0.01 eV where it comes nearest: it has 6 O at 2.20 to 2.61 Å, where Ga had 6 O at 1.99 Å, and lies 0.7 Å off the site.", "The defect's own relaxation in DD-RSH-CAM gained 0.27 eV at +2, 0.12 eV at +1, 0.02 eV at 0, 0.02 eV at −1 and 0.06 eV at −2.", "At a charge of −1 the defect can capture a hole from the valence-band top, which frees 1.72 eV. The atoms then move, by 1.8 amu^½ Å in mass-weighted distance, and give 0.72 eV to phonons, so the emission peaks at 1.00 eV. Of that relaxation, 0.18 eV is the correction for the cell's size, mostly for the ions' polarisation beyond it. The motion and its forces are only those within the cell. By the forces that set off that motion, the phonons' mean energy is 47 meV, and so the Huang–Rhys factor is 15. That makes the band 0.44 eV wide at half its height in the cold, and 0.51 eV at 300 K. The two states' parabolas cross 0.35 eV up, which is the classical barrier to capture without light. Any error in DD-RSH-CAM's gap passes into these energies. Stiff modes rule the phonons' mean energy, so the Huang–Rhys factor is a lower bound. This isn't the light of a transition within Ag's own d or f shells, which wasn't calculated. This hybrid's light wasn't checked against measurement."]}, "run_times": {"this_property": ["Our DFT code, r²SCAN DFPT permittivity and Born charges with their ground state (4 atoms, 432 k-points, further k-points of its own for the field's response): 16 s on 4 vCPUs (AMD EPYC).", "Our DFT code, RPA@r²SCAN dielectric matrix at one q-point with its ground state (4 atoms, 16 k-points, 430 empty bands, 150 eV screening cutoff): 4 s on 4 vCPUs (AMD EPYC).", "Our DFT code, DD-RSH-CAM single point (4 atoms, 432 k-points): 18 s on 16 vCPUs (AMD EPYC).", "Our DFT code, DD-RSH-CAM's screened stand-in single point with band energies (4 atoms, 432 k-points, bands at 1 k-point): 33 s on 16 vCPUs (AMD EPYC).", "Our DFT code, r²SCAN single point (4 atoms, 256 k-points): 5 s on 4 vCPUs (AMD EPYC).", "Our DFT code, HSE06 single point with band energies (4 atoms, 432 k-points, bands at 1 k-point): 19 s on 16 vCPUs (AMD EPYC).", "Our DFT code, r²SCAN single point with band energies (4 atoms, 400 k-points, bands at 4 k-points): 6 s on 4 vCPUs (AMD EPYC).", "Our DFT code, r²SCAN DFPT Γ-point phonons, permittivity and Born charges with their ground state (4 atoms, 432 k-points, further k-points of its own for the field's response): 28 s on 4 vCPUs (AMD EPYC).", "pydefect, finite-size charge corrections, 35 runs: 2 to 4 s each on 4 vCPUs, summing to 76 s.", "Its runs, timed or not, include those on the perfect crystal, and the semilocal search for the defect's structures."]}}